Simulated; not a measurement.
{"material": "amorphous W₅₇Cu₄₃", "nominal_atomic_percent": {"Cu": 43.0, "W": 57.0}, "how_its_cells_were_made": "The learned potential PET-MAD-S 1.6 cooled 6 melts of about 100 atoms (starting temperature 2400 to 2600 K) at 19 to 58 K/ps, with its pressure corrected to DFT's, to 45% of their starting temperature, and then to 300 K in a few ps. VASP, in r²SCAN at one k-point, without spin, then relaxed each glass's atoms and volume at 0 K. So fast a quench leaves more disorder than a real glass has, and the composition may really crystallise or unmix.", "caution": "Some of these results are doubtful; see the notes after them.", "cell": "Number 4 of 6. One cell's values scatter about the glass's.", "atoms_in_the_cell": {"Cu": 44, "W": 58}, "structure": {"method": "A learned potential's quench, relaxed in r²SCAN by VASP.", "cubic_cell_side_angstrom": 11.352, "positions_angstrom": {"Cu": [[7.75, 0.22, 6.8], [4.68, 0.03, 2.59], [10.54, 5.67, 6.51], [0.7, 8.73, 7.51], [10.54, 3.36, 7.13], [3.61, 2.72, 10.29], [8.11, 10.1, 11.0], [6.52, 4.43, 7.39], [11.25, 7.29, 2.89], [6.22, 1.71, 1.97], [3.22, 10.02, 10.35], [0.23, 1.58, 4.89], [2.99, 4.51, 8.69], [9.79, 11.08, 4.59], [6.0, 11.06, 10.13], [5.74, 2.9, 11.34], [7.44, 2.29, 3.84], [9.75, 2.33, 3.38], [9.47, 6.45, 4.45], [4.36, 9.49, 1.13], [3.88, 4.72, 0.18], [6.36, 10.83, 1.1], [1.42, 8.51, 9.73], [11.09, 8.01, 5.38], [9.03, 6.57, 1.56], [2.94, 7.74, 0.03], [8.53, 4.44, 3.7], [10.83, 4.05, 4.76], [7.66, 3.55, 9.97], [2.53, 10.95, 2.04], [4.9, 9.64, 8.55], [11.12, 1.1, 7.19], [4.49, 6.33, 9.99], [8.5, 4.29, 6.01], [6.73, 2.21, 6.12], [9.2, 1.85, 5.68], [2.33, 1.14, 3.75], [8.39, 2.66, 7.87], [5.37, 4.26, 9.36], [0.89, 10.53, 5.82], [2.83, 10.1, 7.34], [4.26, 0.62, 0.19], [1.96, 6.08, 10.06], [0.37, 4.49, 8.85]], "W": [[3.19, 3.82, 4.3], [9.74, 4.94, 10.9], [2.64, 8.18, 2.61], [5.86, 8.36, 10.6], [0.14, 7.02, 0.3], [4.8, 1.79, 4.38], [8.63, 0.06, 2.16], [1.01, 9.66, 0.59], [1.68, 3.72, 6.46], [5.89, 4.24, 4.88], [6.08, 1.74, 8.61], [6.83, 5.69, 11.33], [7.93, 1.41, 11.27], [1.53, 5.84, 4.47], [1.6, 1.25, 0.08], [4.92, 8.56, 6.18], [9.21, 7.69, 7.35], [9.95, 9.06, 1.22], [4.85, 6.89, 1.42], [10.76, 4.83, 2.14], [5.2, 0.04, 6.58], [2.21, 5.55, 1.97], [8.97, 0.36, 8.96], [10.42, 2.5, 0.93], [0.81, 11.11, 9.08], [10.92, 6.8, 9.07], [1.07, 3.08, 2.8], [10.25, 9.28, 9.61], [1.25, 3.84, 11.25], [7.24, 8.49, 1.51], [10.35, 0.07, 11.25], [9.94, 10.13, 7.04], [6.94, 6.57, 5.6], [4.31, 6.43, 4.08], [8.7, 5.35, 8.5], [2.51, 1.2, 6.32], [5.35, 4.23, 2.32], [10.49, 2.37, 9.68], [8.8, 8.8, 3.63], [3.57, 10.46, 4.68], [4.25, 5.77, 6.65], [8.53, 7.48, 10.45], [1.53, 6.24, 7.21], [3.42, 2.57, 1.7], [6.46, 7.08, 8.24], [3.31, 7.64, 8.23], [11.33, 0.47, 2.4], [5.52, 8.78, 3.63], [6.93, 6.27, 2.98], [2.45, 8.19, 5.44], [7.99, 3.68, 1.38], [1.63, 2.19, 8.8], [0.65, 9.62, 3.45], [3.77, 0.64, 8.84], [7.5, 9.48, 8.57], [6.71, 11.11, 4.29], [7.49, 9.16, 5.89], [4.3, 2.92, 7.02]]}}, "density": {"method": "The volume that VASP's r²SCAN gave after the learned potential's quench.", "known_error": "Against 31 measured amorphous metals it was 3% high on average, and its root-mean-square error in a change was 9%.", "g_per_cm3": 15.3}, "resistivity": {"method": "Calculated by the Kubo–Greenwood formula, in r²SCAN without spin, by our plane-wave PAW DFT code, at 500 eV on a shifted 3×3×3 mesh. The formula's delta function is broadened to a half-width of 0.1 eV at 1/e of its height. The conductivity is averaged over the axes. The structure is VASP's relaxed one, with no thermal motion, so the temperature enters only by the Fermi function. Spin–orbit coupling, localisation beyond the cell, and a real sample's impurities, voids and surfaces are left out.", "known_error": "It narrowly missed our bar on 93 measured amorphous metals with under 40% of Mn, Fe and Co. It was about 10% low on average, and the root-mean-square error of the logarithm was 26% (32% among films), against 53% for one constant. By a split made afterwards, the 71 that are based on transition metals give 21% against 28%, with 83% of clearly different pairs in the right order, where our bar is 85%. All ten that measure over 300 µΩ cm came out at 0.4 to 0.7 of that. Only one of the 93 held nitrogen, and none was a boride or phosphide of an early transition metal.", "at_300_k_microohm_cm": 138.0, "at_other_broadenings_microohm_cm": {"0.05 eV": 142.0, "0.2 eV": 138.0, "0.4 eV": 140.0}, "notes_on_the_results": {"cautions": ["Among the checked alloys that were calculated at 100 to 200 µΩ cm, one constant did as well as this method (22%), so a small difference from another such alloy may not be real."]}}, "density_of_states": {"method": "Our sums over the same levels, in r²SCAN without spin, by our plane-wave PAW DFT code, each broadened by exp(−x²/s²) with s = 0.15 eV, and counting both spins.", "known_error": "It wasn't checked against measurements. A measured Sommerfeld coefficient is larger than the bare one, by the electrons' coupling to vibrations and spins.", "at_the_fermi_level_per_ev_and_atom": 0.62}, "notes_on_the_results": {"caution": ["Some or all of this alloy's cells have partly unmixed, into domains about as wide as a cell. So the values can depend on the cell's size, and needn't be a uniform glass's."]}, "run_times": ["r²SCAN ground state and Kubo–Greenwood sums in our DFT code (102 atoms): 304 s on 16 vCPUs (AMD EPYC)."]}